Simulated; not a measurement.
{"material": "Sb on InAlAs₂(001)", "family": "semiconductors under one contact", "design": {"semiconductor": "InAlAs2", "face": "(001)", "contact": "Sb"}, "name": "Sb on InAlAs₂(001)", "semiconductor": "InAlAs2", "semiconductor_face": "(001)", "contact": "Sb", "contact_structure": "arsenic type", "contact_space_group": "R-3m", "spin": "none, so any magnetic order is left out", "terminating_element": null, "segregated_element": null, "method": "Periodic cells of alternating semiconductor and contact, each with two interfaces and its own orientation of the contact, which takes the strain. The learned potential PET-MAD chose each cell's endings and arrangement. Our DFT code then relaxed all but the semiconductor's middle in r²SCAN (PAW, 480 eV). A barrier joins r²SCAN's Fermi level to the bulk's HSE06 band edges through the electrostatic potential in that middle, with spin–orbit coupling in the valence edge. It and the interface energy are means of the cell's two interfaces. The interface energy is against the bulk semiconductor and the strained contact, whose strain energy is the learned potential's, at the chemical potentials given, which are in the middle of any range that is left free, and against the pure element for any added atoms. That with no reservoir has each cell at the potentials that favour it least, of those that the two crystals allow with the difference between the two mixed elements held as given. A relaxation has settled once its forces are under 0.12 eV/Å and the next step promises under 0.03 eV, or once they are under 0.35 eV/Å and two steps have gained under 0.03 eV.", "check_against_measurements": {"summary": "The calculated electron barriers were compared with 84 published values, for cleanly laid metals and a few silicides on 16 semiconductors, and their difference between two semiconductors under one contact was 0.42 eV off (root mean square), or 0.38 eV without two partly finished cases. Diamond, SiC, GaN and ZnO were then set aside, as their barriers had been 0.6 to 1.2 eV off in separate checks of changing the contact, and on the other eleven it was 0.30 eV off, against 0.58 eV for predicting none, with barriers that were 0.16 eV too low on average, and nearly 0.4 eV on ZnS, ZnTe and CdTe. The difference between two contacts on one III–V crystal was worse than predicting none, and so was that between two nitrides or other such compounds on Si or Ge. On Ge, counting a later comparison, six of the seven contacts that were calculated under 0.35 eV measure 0.49 to 0.60. The ordered alloys, InAs, GaSb, AlSb, AlP, BP, BAs, BeTe, CdSe, the polar faces of CdS, compound contacts on any of these but Si and Ge, hole barriers, interface energies and the effect of changing the face are unchecked.", "properties": {"electron barrier": {"bar": "missed, with an error in a change of 0.42 eV, against a bar of 0.40 and 1.50 for predicting no change, once two partly finished cases are counted", "least_change_taken_as_resolved": "0.45 eV"}}, "failed": {"a barrier's change between two contacts on one III–V crystal": "an error in a change of 0.22 eV, against a bar of 0.40 and 0.17 for predicting no change", "a barrier's change between two nitrides or other such compounds on Si or Ge": "an error in a change of 0.36 eV, against a bar of 0.40 and 0.26 for predicting no change"}}, "notes": ["with one cell, the barrier is that of the arrangement found, and another search could give a different one", "arsenic's chemical potential is against its layers as r²SCAN relaxed them, which lie much further apart than in grey arsenic", "every interface is clean and at 0 K; the search lets the outer 3 to 4 Å of each crystal mix, which for a reactive metal can take up most or all of the contact, as that may be only 11 Å thick", "the search is short and can miss the lowest arrangement, and the barriers have no image lowering or band bending", "the k-mesh is shifted to leave out the zone's centre, so states at a band's very edge aren't sampled; a negative barrier means that the Fermi level lies in the band, and its size is rough", "VASP supplied the band edges' small steps from the k-mesh to the true extrema, and the spin–orbit shift", "the two mixed elements' chemical potentials differ as the energies of formation of InAs and AlAs do, or as nearly as the contact allows", "InAlAs₂ is an ordered crystal, which stands for the alloy with equal parts"], "caution": "Some of these results are doubtful; see the notes after them.", "electron_barrier_eV": 0.38, "hole_barrier_eV": 0.98, "hse06_band_gap_eV": 1.36, "interface_energy_J_per_m2": 0.48, "interface_energy_with_no_reservoir_J_per_m2": 0.61, "values_are": "means over the cells", "cells_without_a_result": 0, "barrier_standard_error_eV": 0.14, "barrier_standard_error_is": "from the 0.14 eV by which such a contact's cells usually scatter", "chemical_potentials_against_the_elements_eV": {"In": -0.37, "Al": -0.85, "As": -0.37, "Sb": 0.0}, "cells": [{"contact_face": "(10-11)", "contact_strains_percent": [2.3, -4.3], "area_angstrom2": 69.1, "formula": "Al16As32In19Sb37", "electron_barrier_eV": 0.38, "hole_barrier_eV": 0.98, "interface_energy_J_per_m2": 0.48, "rough_electron_barriers_at_the_semiconductors_upper_and_lower_faces_from_the_field_in_its_middle_eV": [0.5, 0.26], "k_mesh": [4, 4, 1], "largest_force_eV_per_angstrom": 0.032, "relaxation_settled": true, "thickest_mixed_layer_angstrom": 0.4, "contact_atoms": 37, "contact_atoms_over_3.6_angstrom_from_the_semiconductors": 29, "structure_from_the_learned_potential": {"lattice_angstrom": [[8.311, 0.0, 0.0], [0.0, 8.311, 0.0], [-1.616, 0.894, 42.057]], "species": ["Sb", "Sb", "Sb", "Sb", "Sb", "Sb", "Sb", "Sb", "In", "In", "Sb", "In", "As", "As", "As", "As", "Al", "Al", "Al", "Al", "As", "As", "As", "As", "In", "In", "In", "In", "As", "As", "As", "As", "Al", "Al", "Al", "Al", "As", "As", "As", "As", "In", "In", "In", "In", "As", "As", "As", "As", "Al", "Al", "Al", "Al", "As", "As", "As", "As", "In", "In", "In", "In", "As", "As", "As", "As", "Al", "Al", "Al", "Al", "As", "As", "As", "As", "In", "In", "In", "In", "Sb", "Sb", "Sb", "Sb", "Sb", "Sb", "Sb", "Sb", "Sb", "Sb", "Sb", "Sb", "Sb", "Sb", "Sb", "Sb", "Sb", "Sb", "Sb", "Sb", "Sb", "Sb", "Sb", "Sb", "Sb", "Sb", "Sb", "Sb"], "cartesian_positions_angstrom": [[3.394, 6.337, -14.24], [3.323, 2.288, -14.164], [7.291, 4.196, -14.266], [7.472, 0.086, -14.11], [1.202, 5.95, -12.48], [1.146, 2.995, -12.374], [5.395, 0.036, -12.142], [5.386, 4.246, -12.15], [6.311, 2.128, -10.479], [6.311, 6.307, -10.397], [2.175, 1.483, -10.063], [2.184, 6.793, -9.999], [8.296, 2.049, -8.639], [4.302, 6.269, -8.606], [4.29, 2.084, -8.592], [8.292, 6.269, -8.64], [-0.041, -0.022, -7.232], [0.018, 4.189, -7.297], [4.193, 8.309, -7.219], [4.141, 4.196, -7.267], [6.237, 0.007, -5.868], [6.244, 4.142, -5.943], [2.074, 0.003, -5.926], [2.073, 4.158, -5.925], [6.233, 6.233, -4.298], [6.233, 2.078, -4.298], [2.078, 6.233, -4.298], [2.078, 2.078, -4.298], [0.0, 6.233, -2.695], [0.0, 2.078, -2.695], [4.156, 6.233, -2.695], [4.156, 2.078, -2.695], [0.0, 0.0, -1.348], [0.0, 4.156, -1.348], [4.156, 8.311, -1.348], [4.156, 4.156, -1.348], [6.233, 0.0, 0.0], [6.233, 4.156, 0.0], [2.078, 0.0, 0.0], [2.078, 4.156, 0.0], [6.233, 6.233, 1.603], [6.233, 2.078, 1.603], [2.078, 6.233, 1.603], [2.078, 2.078, 1.603], [0.0, 6.233, 3.206], [0.0, 2.078, 3.206], [4.156, 6.233, 3.206], [4.156, 2.078, 3.206], [0.0, 0.0, 4.554], [0.0, 4.156, 4.554], [4.156, 8.311, 4.554], [4.156, 4.156, 4.554], [6.233, -0.02, 5.906], [6.233, 4.136, 5.906], [2.078, 0.008, 5.906], [2.078, 4.163, 5.906], [6.23, 6.21, 7.504], [2.074, 6.244, 7.504], [6.23, 2.055, 7.504], [2.074, 2.089, 7.504], [4.152, 6.186, 9.121], [4.153, 2.03, 9.121], [8.308, 2.105, 9.122], [8.308, 6.26, 9.122], [4.165, 4.103, 10.46], [4.165, 8.259, 10.46], [0.009, 0.031, 10.461], [0.009, 4.187, 10.462], [6.237, 4.274, 11.827], [2.083, 8.162, 11.827], [2.083, 4.006, 11.828], [6.237, 0.119, 11.826], [6.084, 2.228, 13.449], [1.925, 6.051, 13.448], [1.921, 1.896, 13.447], [6.082, 6.384, 13.448], [8.15, 5.355, 15.281], [8.148, 1.195, 15.279], [3.995, 2.905, 15.286], [3.994, 7.068, 15.282], [0.788, 7.306, 17.096], [0.78, 3.151, 17.091], [4.943, 0.954, 17.102], [4.937, 5.107, 17.091], [2.689, 1.104, 18.924], [6.848, 3.001, 18.923], [2.687, 5.257, 18.918], [6.856, 7.151, 18.927], [3.796, 3.136, 20.641], [7.966, 5.118, 20.651], [3.798, 7.291, 20.633], [7.947, 0.966, 20.641], [1.616, 3.067, 22.558], [5.787, 5.187, 22.573], [1.615, 7.214, 22.545], [5.759, 1.024, 22.554], [2.779, 5.146, 24.206], [6.906, 7.279, 24.251], [2.695, 0.986, 24.271], [6.856, 3.081, 24.268], [0.634, 5.189, 26.11], [4.722, 7.298, 26.172], [0.547, 1.043, 26.255], [4.638, 2.971, 26.165]]}, "structure_relaxed_in_r2scan": {"lattice_angstrom": [[8.311, 0.0, 0.0], [0.0, 8.311, 0.0], [-1.604, 0.8, 42.156]], "species": ["Sb", "Sb", "Sb", "Sb", "Sb", "Sb", "Sb", "Sb", "In", "In", "Sb", "In", "As", "As", "As", "As", "Al", "Al", "Al", "Al", "As", "As", "As", "As", "In", "In", "In", "In", "As", "As", "As", "As", "Al", "Al", "Al", "Al", "As", "As", "As", "As", "In", "In", "In", "In", "As", "As", "As", "As", "Al", "Al", "Al", "Al", "As", "As", "As", "As", "In", "In", "In", "In", "As", "As", "As", "As", "Al", "Al", "Al", "Al", "As", "As", "As", "As", "In", "In", "In", "In", "Sb", "Sb", "Sb", "Sb", "Sb", "Sb", "Sb", "Sb", "Sb", "Sb", "Sb", "Sb", "Sb", "Sb", "Sb", "Sb", "Sb", "Sb", "Sb", "Sb", "Sb", "Sb", "Sb", "Sb", "Sb", "Sb", "Sb", "Sb"], "cartesian_positions_angstrom": [[3.344, 6.333, -14.308], [3.273, 2.274, -14.238], [7.254, 4.158, -14.274], [7.462, 0.086, -14.146], [1.17, 5.943, -12.503], [1.094, 2.983, -12.453], [5.424, 0.03, -12.141], [5.37, 4.225, -12.132], [6.3, 2.121, -10.492], [6.318, 6.287, -10.444], [2.175, 1.499, -10.071], [2.18, 6.794, -10.02], [8.301, 2.043, -8.638], [4.309, 6.262, -8.622], [4.291, 2.067, -8.58], [8.288, 6.26, -8.646], [-0.032, -0.03, -7.241], [0.021, 4.184, -7.3], [4.2, 8.29, -7.219], [4.139, 4.195, -7.274], [6.246, 0.006, -5.858], [6.242, 4.145, -5.934], [2.079, -0.0, -5.916], [2.074, 4.158, -5.914], [6.233, 6.233, -4.298], [6.233, 2.078, -4.298], [2.078, 6.233, -4.298], [2.078, 2.078, -4.298], [0.0, 6.233, -2.695], [0.0, 2.078, -2.695], [4.156, 6.233, -2.695], [4.156, 2.078, -2.695], [0.0, 0.0, -1.348], [0.0, 4.156, -1.348], [4.156, 8.311, -1.348], [4.156, 4.156, -1.348], [6.233, 0.0, 0.0], [6.233, 4.156, 0.0], [2.078, 0.0, 0.0], [2.078, 4.156, 0.0], [6.233, 6.233, 1.603], [6.233, 2.078, 1.603], [2.078, 6.233, 1.603], [2.078, 2.078, 1.603], [0.0, 6.233, 3.206], [0.0, 2.078, 3.206], [4.156, 6.233, 3.206], [4.156, 2.078, 3.206], [0.0, 0.0, 4.554], [0.0, 4.156, 4.554], [4.156, 8.311, 4.554], [4.156, 4.156, 4.554], [6.232, 0.019, 5.909], [6.232, 4.175, 5.909], [2.078, 0.047, 5.905], [2.078, 4.202, 5.905], [6.229, 6.256, 7.516], [2.077, 6.29, 7.509], [6.229, 2.101, 7.516], [2.077, 2.135, 7.511], [4.148, 6.277, 9.12], [4.149, 2.122, 9.12], [8.311, 2.193, 9.11], [8.312, 6.347, 9.11], [4.167, 4.201, 10.482], [4.164, 8.356, 10.48], [-0.013, 0.127, 10.466], [-0.013, 4.283, 10.469], [6.229, 4.476, 11.825], [2.074, 8.341, 11.83], [2.076, 4.184, 11.832], [6.227, 0.316, 11.82], [6.349, 2.464, 13.494], [1.776, 6.261, 13.456], [1.778, 2.104, 13.459], [6.344, 6.627, 13.504], [8.16, 5.205, 15.253], [8.16, 1.048, 15.254], [4.055, 2.818, 15.212], [4.047, 6.985, 15.218], [0.809, 7.078, 17.196], [0.801, 2.92, 17.198], [4.856, 0.794, 17.029], [4.844, 4.946, 17.012], [2.619, 0.937, 18.908], [6.909, 2.895, 19.012], [2.616, 5.088, 18.905], [6.922, 7.036, 19.015], [3.805, 2.954, 20.668], [7.999, 4.973, 20.751], [3.799, 7.112, 20.653], [7.978, 0.822, 20.731], [1.633, 2.951, 22.573], [5.758, 5.068, 22.607], [1.623, 7.105, 22.555], [5.73, 0.89, 22.576], [2.784, 5.029, 24.239], [6.897, 7.153, 24.3], [2.687, 0.862, 24.312], [6.827, 2.946, 24.303], [0.628, 5.086, 26.132], [4.732, 7.184, 26.229], [0.516, 0.937, 26.266], [4.62, 2.864, 26.209]]}}], "notes_on_the_results": {"notes": ["the search could add or remove atoms at the chemical potentials given, as if from a reservoir, and the interface energy includes what that gained; had the two crystals been their only source, with pure elements left over or the alloy's proportions shifted, the same cells would give 0.61 J/m², or less if those elements reacted in turn", "along (001) this ordered alloy is a stack of pure planes, and the search tried only three of each face's four endings, so which parent compound's layer meets the contact, and a surplus of up to a plane, may come from that limit or from only a slight preference"]}, "run_times": ["structure search with the learned potential PET-MAD (104 atoms): 422 s on 16 vCPUs (AMD EPYC).", "r²SCAN relaxation in our DFT code (104 atoms): 193 s on 16 vCPUs (AMD EPYC).", "r²SCAN single point in our DFT code (104 atoms): 961 s on 16 vCPUs (AMD EPYC)."]}